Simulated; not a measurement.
{"formula": "La4Sn2Si", "space_group": "C2/m", "property": "Mössbauer parameters", "of": {"nucleus": "119Sn"}, "method": {"name": "r²SCAN", "program": "dft", "known_error": "In our tests its isomer shifts missed 27 measured ones by 0.12 mm/s on average, and its splittings were typically a quarter off, and too large for tin(II)."}, "notes": ["The parameters are for atoms at rest. Velocities are for the γ ray of 23.87 keV. The splitting has the sign of eQVzz, for the excited level's tabulated quadrupole moment Q of −132 mb (Stone, IAEA, INDC(NDS)-0833, 2021).", "The hyperfine field rests on the calculated magnetic order, leaves out its orbital and dipolar parts, and isn't given as a value. At Sb in Pd₂MnSb it was 15% too large (Phys. Rev. C 13, OSTI 7362589).", "The isomer shift is against CaSnO₃ or SnO₂, from the density at the nucleus by a straight line that is fitted to the measured shifts of 27 sites. How well it ranks similar crystals hasn't been tested.", "Spin–orbit coupling is left out, which can move the gradients at and beside Sn. In our tests it moved some heavy elements' by next to nothing, and Bi's in Bi₂Se₃ by over half.", "The gradients are those of the magnetic state, whose order, uneven filling of the orbitals or slight distortion can give a site a gradient or an asymmetry that the structure's symmetry forbids."], "caution": "The crystal's structure or ground state is in some doubt; see the notes after the results.", "structure": {"cell": {"a": 11.986, "b": 4.776, "c": 9.23, "beta": 121.17}, "sites": [["La", "4i", 0.0847, 0, 0.3683], ["La", "4i", 0.3228, 0, 0.9331], ["Sn", "4i", 0.3641, 0, 0.3437], ["Si", "2a", 0, 0, 0]], "relaxed_in": "r²SCAN", "starting_structure": "a calculated one from the Alexandria database"}, "values": {"sites": {"Sn": {"isomer_shift_mm_per_s": 1.92, "quadrupole_splitting_mm_per_s": -1.69, "Vzz_1e21_V_per_m2": 20.2, "asymmetry": 0.26, "Vzz_axis": "towards a neighbouring Sn", "contact_hyperfine_field_T": null}}}, "ground_state": {"method": "r²SCAN", "program": "dft", "energy_above_hull_meV_per_atom": 63, "magnetic_order": "ferromagnetic"}, "notes_on_the_results": {"notes": ["At Sn the calculation gives a contact hyperfine field of −1.6 T, counted as positive along the crystal's net spin moment.", "By Löwdin's projections, Sn's valence shell holds 1.39 s and 3.07 p electrons, of which the p orbital along the axis of Vzz holds 0.82 electrons, and the two across it 1.12 each on average. These counts move charge from anions to cations, so they compare only between sites with like neighbours, and to about 0.03 electron. In our tests such counts followed large changes of a gradient, but not always those of about 10%. In a few test crystals an s electron was worth about +3.6 mm/s of shift, and a p electron −0.4.", "The remaining notes are on the crystal's structure and ground state.", "DFT often gives a metal weak moments that the real one lacks, so this one's may not be real."]}, "run_times": {"this_property": ["r²SCAN single point with electric field gradients, 2 runs (7 atoms, spin-polarised): 78 s (882 k-points) and 2.8 min (1,944 k-points) on 16 vCPUs (AMD EPYC).", "r²SCAN single point (7 atoms, 450 k-points, spin-polarised): 62 s on 16 vCPUs (AMD EPYC).", "Together these used 83 vCPU-minutes."]}}